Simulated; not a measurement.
{"formula": "KFeCrF6", "space_group": "C2/c", "property": "effective masses", "method": {"name": "r²SCAN+U without spin–orbit coupling or phonons, as the bare bands' conductivity masses, averaged over each edge's carriers at 300 K", "program": "The DFT code and BoltzTraP2 26.3.1"}, "notes": ["A carrier's mass is the harmonic mean over directions.", "The distance to the next band is the least at one k-point, among the states within 0.1 eV of the edge.", "A density-of-states mass is that of one band with both spins which would hold as many carriers.", "The moments are held in their order, which a real crystal may have lost at 300 K. Another order, even of nearly the same energy, can halve or double a heavy mass.", "Values are capped at 50 mₑ. A heavier mass is only rough, and the interpolation's noise can make it far too light.", "These masses can depend strongly on the U, and with the same U two codes differed by a quarter in one of our tests. Real carriers in such a crystal may hop as small polarons, which are left out.", "Coordinates of k are in the reciprocal axes of the conventional cell.", "The remaining notes are on the crystal's structure and ground state.", "The crystal's structure is within 0.1 Å of space group P-31c.", "In our tests on five chlorides and bromides, the gap in r²SCAN with a U was up to 1.5 eV too narrow. We have tested no fluoride, whose gap may be several eV too narrow.", "r²SCAN+U can choose the wrong magnetic order, or give one to a crystal that really has none.", "With a U, an order of the d orbitals can distort a crystal far more than it really does."], "caution": "Some of these results are doubtful; see the notes after them.", "structure": {"cell": {"a": 5.338, "b": 9.322, "c": 11.264, "beta": 90.03}, "sites": [["K", "4a", 0, 0, 0], ["Fe", "4e", 0, 0.3339, 0.25], ["Cr", "4e", 0, 0.6665, 0.25], ["F", "8f", 0.1267, 0.4896, 0.6558], ["F", "8f", 0.1638, 0.1931, 0.654], ["F", "8f", 0.1978, 0.1784, 0.1577]], "relaxed_in": "r²SCAN+U (U = 2.5 eV on Fe and 1 eV on Cr)", "starting_structure": "a calculated one from the Alexandria database"}, "values": {"electron_mass_mₑ": 30, "electron_masses_by_direction_mₑ": {"along a": 18, "along b": 28, "along c": "over 50"}, "electron_density_of_states_mass_mₑ": 21, "effective_density_of_conduction_states_at_300_K_per_cm3": 2.4e+21, "conduction_bottom_at": "near k = (0.6, 0.08, 0)", "distance_to_the_next_conduction_band_of_its_spin_eV": 0.0, "distance_to_the_conduction_bottom_of_the_other_spin_eV": 0.75, "hole_mass_mₑ": "over 50", "hole_masses_by_direction_mₑ": {"along b": "over 50", "at 31° from [101]": "over 50", "at 9° from [10−1]": "over 50"}, "hole_density_of_states_mass_mₑ": 34, "effective_density_of_valence_states_at_300_K_per_cm3": 5.1e+21, "valence_top_at": "zone-boundary point k = (0, 1, 0)", "distance_to_the_next_valence_band_of_its_spin_eV": 0.0, "distance_to_the_valence_top_of_the_other_spin_eV": 1.45}, "ground_state": {"method": "r²SCAN+U", "program": "dft", "energy_above_hull_meV_per_atom": 13, "magnetic_order": "ferromagnetic", "kind_of_order_is_decided_in_this_method": false}, "notes_on_the_results": {"notes": ["Electrons, whose edge lies at a point near k = (0.6, 0.08, 0): 17.5 mₑ along a, 27.6 along b and 190 along c, with a harmonic mean of 30.4. Their density-of-states mass, that of one band with both spins which would hold as many carriers as all their valleys do, is 20.7 mₑ. At the edge's own wavevector, the next band of its spin lies 0.01 eV higher. Among the states within 0.1 eV of the edge, that vertical distance falls to zero. The other spin's edge lies about 0.75 eV higher.", "Holes, whose edge lies at the zone-boundary point k = (0, 1, 0): 980 mₑ along b, 2000 at 31° from [101] and 2400 at 9° from [10−1], with a harmonic mean of 1600. Their density-of-states mass, that of one band with both spins which would hold as many carriers as all their valleys do, is 34.4 mₑ. At the edge's own wavevector, the next band of its spin lies 0.01 eV lower. Among the states within 0.1 eV of the edge, that vertical distance falls to zero. The other spin's edge lies about 1.45 eV lower.", "The remaining notes are on the crystal's structure and ground state.", "The crystal's relaxation began in space group P-31c with 18 atoms in the primitive cell, and didn't keep that symmetry.", "The magnetic order is undecided, since the lowest states are too close to rank with confidence."], "on_the_method": {"known_error": "We have no test on magnets or on bands as narrow as its electrons' and holes', whose masses depend strongly on the functional and the U, and whose real carriers often hop as small polarons."}}, "run_times": {"this_property": ["r²SCAN+U single point with band energies, 5 runs (18 atoms, 128 k-points, spin-polarised): from 16 s (bands at 60 k-points) to 78 s (bands at 320 k-points) on 16 vCPUs, summing to 3.5 min.", "BoltzTraP2, band interpolation and Boltzmann transport (18 atoms, 6 bands, 90 irreducible k-points): 5 s on 4 vCPUs (AMD EPYC).", "Together these used 57 vCPU-minutes."]}}